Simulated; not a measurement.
{"formula": "La5O2NS4", "space_group": "C2/m", "property": "point defect", "of": {"defect": "interstitial H"}, "method": {"name": "HSE06 supercell at one k-point, with the atoms held where r²SCAN left them after a search in PBEsol, and corrected for its size", "program": "VASP 6.6.1, with our DFT code for the band gap and the permittivities, and pydefect 0.10.1 for the correction", "known_error": "Hydrogen's levels were 0.09 eV from measured ones on average in eight semiconductors."}, "notes": ["Charges from +1 to −1 were calculated, in a supercell of 72 atoms whose images lie 10.0 Å apart. There, at one mean-value k-point, away from Γ, VASP relaxed 15 defect structures with PBEsol, and then, with r²SCAN, the best at each charge that the defect held. A relaxation stops, often at its first step in the second functional, once it is predicted to gain under 4 meV more in the first or 8 meV in the second, and that gain is counted. One that runs out of steps may have up to 50 meV left. The size correction (after Kumagai and Oba) uses a static permittivity of 19 to 21 by axis.", "Only its likeliest places were calculated, so a lower one may have been missed. Only the nearest neighbours are listed, so longer bonds may be left out.", "The remaining notes are on the crystal's structure and ground state.", "The gap in r²SCAN is typically 20 to 30% too narrow, by our tests."], "caution": "Some of these results are doubtful; see the notes after them.", "structure": {"cell": {"a": 15.784, "b": 4.097, "c": 16.79, "beta": 101.04}, "sites": [["La", "4i", 0.0165, 0, 0.1673], ["La", "4i", 0.0778, 0, 0.5933], ["La", "4i", 0.2667, 0, 0.2064], ["La", "4i", 0.3592, 0, 0.5859], ["La", "4i", 0.3756, 0, 0.9755], ["O", "4i", 0.1379, 0, 0.0964], ["O", "4i", 0.4966, 0, 0.0857], ["N", "4i", 0.0728, 0, 0.4504], ["S", "4i", 0.1785, 0, 0.9005], ["S", "4i", 0.2869, 0, 0.4058], ["S", "4i", 0.3424, 0, 0.7567], ["S", "4i", 0.453, 0, 0.2836]], "relaxed_in": "r²SCAN", "starting_structure": "a calculated one from the Materials Project"}, "values": {"host_band_gap_eV": 2.27, "stable_charges": [1, -1], "transition_levels": [{"charges": "+1/-1", "above_valence_band_eV": 1.81, "below_conduction_band_eV": 0.46}]}, "ground_state": {"method": "r²SCAN", "program": "our DFT code", "energy_above_hull_meV_per_atom": 3, "magnetic_order": "none"}, "notes_on_the_results": {"notes": ["VASP then ran HSE06 on three of the defect's structures and on the perfect cell, with the atoms held. Those are the states that were stable in r²SCAN or might become so, and the hybrid hasn't tested any other charge. The valence-band top is the perfect cell's highest level, moved by r²SCAN's step from its k-point to the true top, and the gap of 2.3 eV is HSE06's by our DFT code.", "As the Fermi level rises through the gap, the defect's charge goes from +1 to −1. (+1/−1) lies 1.81 eV above the valence-band top and 0.46 eV below the conduction-band bottom. It takes more than one electron at once (negative U), and there the charge 0 lies 0.42 eV higher by a hydrogen-like estimate.", "Counting from the valence-band top, the study from r²SCAN's energies, in the same gap, has (+1/−1) at 1.70 eV.", "At a charge of +1, it has 1 N at 1.04 Å. At a charge of −1, it has 3 La at 2.27 to 2.40 Å and 1 S at 2.77 Å.", "Much of the conduction-band bottom lies on La, whose 4f levels r²SCAN misplaces, so the defect's levels are less sure than usual."]}, "run_times": {"this_property": ["Our DFT code, r²SCAN single point (24 atoms, 24 k-points): 19 s on 4 vCPUs (Intel Xeon).", "Our DFT code, HSE06 single point with band energies (24 atoms, 24 k-points, bands at 3 k-points): 4.4 min on 32 vCPUs (Intel Xeon).", "Our DFT code, r²SCAN single point with band energies (24 atoms, 40 k-points, bands at 4 k-points): 13 s on 16 vCPUs (Intel Xeon).", "Our DFT code, r²SCAN DFPT Γ-point phonons, permittivity and Born charges with their ground state (24 atoms, 40 k-points, 160-point k-mesh for the field's response in a reduced basis): 66 min on 16 vCPUs (AMD EPYC).", "pydefect, finite-size charge corrections, 17 runs: 1 to 2 s each on 4 vCPUs, summing to 29 s.", "Its runs, timed or not, include those on the perfect crystal, and the semilocal search for the defect's structures."]}}